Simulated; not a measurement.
{"formula": "BeO", "space_group": "P6_3mc", "property": "the electronic and static permittivities, Born charges and optical vibrations at Γ", "method": {"name": "the dielectric response, starting from the crystal as relaxed in PBEsol", "program": "our DFT code", "run_in": "PBEsol", "as_run": ["Our DFT code calculated the response to a field and the vibrations at Γ by perturbation theory in PBEsol, for the relaxed crystal."], "by_quantity": ["birefringence: PBEsol, of the electrons alone, at long wavelengths; in size", "refractive index: PBEsol, of the electrons alone, at long wavelengths"], "in_general": "Perturbation theory gives the electronic permittivity and, except in most magnets, the Born charges. Where it can't take the ground state's functional, another stands in. Harmonic vibrations give the ions' part. Against measurements, r²SCAN's electronic permittivity was typically 5% off (HSE06's 2%), at worst 31% high or 66% low, and the top frequency 3%. Across 120 crystals, r²SCAN's static permittivity was typically 4% off below 20, and 21% above. Our DFT code gives the electrons' response and force constants. A repeat uses VASP. Our own scripts take slopes where runs give only forces or Berry phases, impose symmetry and sum rules, find the modes, and apply Gonze and Lee's formulas."}, "notes": ["Our DFT code calculated the response to a field and the vibrations at Γ by perturbation theory in PBEsol, for the relaxed crystal."], "structure": {"cell": {"a": 2.693, "c": 4.373}, "sites": [["Be", "2b", "1/3", "2/3", 0], ["O", "2b", "1/3", "2/3", 0.3777]], "relaxed_in": "PBEsol", "starting_structure": "a measured one from the Crystallography Open Database"}, "values": {"electronic_permittivity": 3.13, "static_permittivity": 7.1, "refractive_index": 1.769, "birefringence": 0.019, "lowest_optical_vibration_at_Γ_in_cm⁻¹": 324, "highest_vibration_at_Γ_without_the_longitudinal_shift_in_cm⁻¹": 872, "highest_vibration_at_Γ_with_the_longitudinal_shift_in_cm⁻¹": 1083}, "notes_on_the_results": {"notes": ["Electronic permittivity ε∞, with the ions held: 3.11 in the plane of a and b and 3.17 along c, with a mean of 3.13. Well below the gap and above the vibrations, the mean gives a refractive index of 1.769, and the birefringence is 0.019, with the higher index for a field along c.", "Born charges in e, as means over directions: Be +1.81, O −1.81. For a shift and a field along c they are +1.85 and −1.85.", "Static permittivity, with the ions free and the cell held: 6.83 in the plane of a and b and 7.63 along c, with a mean of 7.10. Of the 3.97 that the ions add to the mean, 2.48 comes from the vibration at 730 cm⁻¹ (kinetic energy 64% Be and 36% O) and 1.49 from that at 691 cm⁻¹ (64% Be and 36% O). The polar vibrations' mean frequency, weighted by what each adds and taken over inverse squares, is 714 cm⁻¹.", "Optical vibrations at Γ, without the longitudinal shift, in cm⁻¹: 324 (×2), 691*, 693 (×2), 705, 730* (×2), 872. Those marked * are infrared-active. The lowest one's kinetic energy is 67% O and 33% Be, and the highest one's 96% Be. With the field that a long polar wave brings, the highest frequency in any direction is 1083 cm⁻¹, and that vibration's kinetic energy is 64% Be and 36% O."]}, "run_times": {"this_calculation": ["Our DFT code, PBEsol DFPT Γ-point phonons, permittivity and Born charges with their ground state (4 atoms, 486 k-points): 8 s on 4 vCPUs (Intel Xeon)."]}}